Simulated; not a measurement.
{"formula": "SrTa4S8", "space_group": "C2/m", "property": "band gap and magnetic moments under pressure", "method": {"name": "r²SCAN, from cells of slightly less and more volume with the shape and atoms relaxed, at 0 K", "program": "dft", "known_error": "In our tests of r²SCAN on nine mostly stiff crystals without moments, the gap's dE/d ln V was on average 1.0 eV from the measured one and its dE/dP 7 meV per GPa, though a soft crystal's error per GPa can be many times that, and those tests say nothing of a magnet's slopes."}, "notes": ["The slopes leave out spin–orbit coupling, which can change them.", "The remaining notes are on the crystal's structure and ground state.", "r²SCAN can choose the wrong magnetic order, or give one to a crystal that really has none."], "caution": "Some of these results are doubtful; see the notes after them.", "values": {"gap_slope_with_pressure_meV_per_GPa": null, "gap_slope_with_log_volume_eV": null, "least_direct_gap_slope_with_log_volume_eV": null, "log_moment_slope_with_log_volume": 0.61, "hydrostatic_bulk_modulus_GPa": 47.6}, "structure": {"cell": {"a": 11.838, "b": 6.907, "c": 9.048, "beta": 126.44}, "sites": [["Sr", "2a", 0, 0, 0], ["Ta", "4h", 0, 0.2929, 0.5], ["Ta", "4i", 0.2765, 0, 0.5081], ["S", "4i", 0.0082, 0, 0.3298], ["S", "4i", 0.4713, 0, 0.2574], ["S", "8j", 0.2393, 0.2535, 0.2949]], "relaxed_in": "r²SCAN", "starting_structure": "a calculated one from the Alexandria database"}, "ground_state": {"method": "r²SCAN", "program": "dft", "energy_above_hull_meV_per_atom": 88, "band_gap_eV": 0.07, "band_gap_with_spin_orbit_eV": 0.08, "magnetic_order": "antiferromagnetic"}, "notes_on_the_results": {"notes": ["With 1% less and more volume (steps of 0.01 in ln V), and the shape and atoms relaxed, in the same magnetic order, the pressure changes by +0.49 and −0.46 GPa, which is a bulk modulus of 47.6 GPa. Each 1% of volume changes a by 0.19%, b by 0.21% and c by 0.45%, and the angles too.", "The r²SCAN gap falls under 0.05 eV, which counts as none, when squeezed, so no slope is given. From the squeezed cell to the stretched one, the conduction bands begin 0.049, 0.064 and 0.080 eV above the top of the valence bands.", "The integral of the spin density's size, which is 0.13 μB per atom, changes by −0.64% when squeezed and by +0.59% when stretched, so d ln m/d ln V is 0.61.", "In this method a strain lowers the structure's energy, so it is mechanically unstable, and these results are for it with its symmetry kept.", "The remaining notes are on the crystal's structure and ground state.", "Another structure of this formula, one built by analogy with a form of AgTa₄S₈, in space group P-1, lies 49 meV per atom below the crystal.", "In r²SCAN, a gap as narrow as this crystal's is often half the real one, or less."]}, "run_times": {"this_property": ["r²SCAN relaxation in a fixed cell, 7 runs (13 atoms, 128 k-points, spin-polarised): from 15 s (2 steps) to 2.2 min (6 steps) on 16 vCPUs, summing to 6.0 min.", "r²SCAN single point with band energies, 3 runs (13 atoms, 128 k-points, spin-polarised): from 24 s (bands at 220 k-points) to 1.9 min (bands at 222 k-points) on 16 vCPUs, summing to 2.7 min.", "Together these used 2.3 vCPU-hours."]}}